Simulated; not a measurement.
{"title": "H₂O breaking the Si–Si dimer bond of (*Si)₂(*SiH)Si(NH₂), on Si(100)-(2×1), with one NH₂ and one H on each dimer, and every NH₂ on the same side of the row", "sort": "cleavage of a dimer bond", "process": "chemical etching, by neutral molecules or atoms in a vacuum, with no ions, light or solvent", "equation": "(*Si)₂(*SiH)Si(NH₂) + H₂O(g) → (*Si)₂Si(NH₂)(OH) + *SiH₂", "notation": "A star marks an atom that is bound to the rest of the solid, a dot a dangling bond, and (g) one molecule or atom in the gas.", "surface": "Si(100)-(2×1), with one NH₂ and one H on each dimer, and every NH₂ on the same side of the row.", "molecules": ["H₂O, water"], "series": [{"series": "A molecule breaks one of a surface atom's bonds (the proton's relay: none; the surface: Si(100)-(2×1), with one NH₂ and one H on each dimer, and every NH₂ on the same side of the row; the site: 1; the bond: to *SiH (a dimer bond); the atom's end groups: (NH₂); the atom's bonds to the solid: 3)", "what_changes": "the etchant", "here": "H₂O"}, {"series": "A molecule breaks one of a surface atom's bonds (the etchant: H₂O; the surface: Si(100)-(2×1), with one NH₂ and one H on each dimer, and every NH₂ on the same side of the row; the site: 1; the bond: to *SiH (a dimer bond); the atom's end groups: (NH₂); the atom's bonds to the solid: 3)", "what_changes": "the proton's relay", "here": "none"}, {"series": "A molecule breaks one of a surface atom's bonds (the etchant: H₂O; the proton's relay: none; the surface: Si(100)-(2×1), with one NH₂ and one H on each dimer, and every NH₂ on the same side of the row; the site: 1; the atom's end groups: (NH₂); the atom's bonds to the solid: 3; the kind of bond: one to the solid)", "what_changes": "the bond", "here": "to *SiH (a dimer bond)"}, {"series": "A molecule breaks one of a surface atom's bonds (the etchant: H₂O; the proton's relay: none; the atom's end groups: (NH₂); the atom's bonds to the solid: 3; the kind of bond: one to the solid)", "what_changes": "the surface and its site, and where an atom has unlike bonds the one that breaks", "here": "Si(100)-(2×1), with one NH₂ and one H on each dimer, and every NH₂ on the same side of the row; site 1; (*Si)₂(*SiH)Si(NH₂); bond to *SiH (a dimer bond)"}], "method": {"slab": "The slab was cut from the bulk crystal, with 7 atomic layers and an H-capped back. The lowest 2 layers and their H are held. The top's arrangement is the lowest in DFT of several that annealing with the learned potential PET-MAD-S proposed. For this record DFT relaxed all but the 32 held atoms of the slab's 88 (Si₅₆N₄H₂₈), in a periodic cell of 10.87 by 10.87 Å at 90° (1.18 nm²) that is 27.5 Å high. The cell's sides and the held atoms' places were set beforehand, with our DFT code, another plane-wave PAW code.", "dft": "Plane-wave PAW DFT in VASP 6.6.1, with a cutoff of 500 eV, a 2×2 mesh of k-points shifted from Γ by 0.5 and 0.5 of a step, Gaussian smearing of 0.01 eV and a dipole correction. Each gas is one molecule in a box, at the same cutoff. The PAW datasets are VASP's H_GW, N_GW_new, O_GW_new and Si, whose projectors are applied in real space on slabs. Structures were converged on r²SCAN+rVV10's own forces, to 0.03 eV/Å unless a doubt says otherwise, by our optimiser, in which a learned potential only chooses the next point. Each energy is then a single point from a fresh start, with its total moment held at a whole number. Where a closed shell on a slab had orbitals that polarise easily, or a narrow gap, a start with opposed moments was tried too, and a triplet if that won, if the gap was narrow or, in r²SCAN+rVV10, if one atom had filled and empty levels close together. A molecule with a small gap was tried at other total moments. Other methods began from r²SCAN+rVV10's moments, and on a slab kept an open shell's total. The lowest state is given, and that search can miss a lower one. The values in HSE06-D3(BJ), rev-vdW-DF2 and RPBE are such single points on r²SCAN+rVV10's structures, and not those methods' own minima or saddles. RPBE has no dispersion term, so can put a state that dispersion binds, as it does a large adsorbed molecule, far too high. Short launches in RPBE start each run, seed its spins, and print the charges of r²SCAN+rVV10's orbitals, which they then hold still. Their energies and forces, of which VASP can warn, aren't used. HSE06's exact exchange is on VASP's coarser grid (PRECFOCK = Fast), which by an estimate puts about 1% of such cases off by 0.02 to 0.05 eV, or over 10% of a small value.", "search": "Paths were searched with the potential PET-MAD (PET-MAD-S 1.6, learned from r²SCAN without spin), with D3(BJ) added. From 1 choice of reacting atoms it relaxed 336 poses with the bonds half made, tried to climb from 52 of them to saddles, and drove the bonds from 30 other starts, and found 18 paths, repeats included. 2 of the lowest paths were then tried in DFT. A path, or another reaction altogether, may exist. Beside those counts, a second search from 40 new starts, with another learned potential, offered DFT one further path.", "zero_point_terms": "They are harmonic, from the vibrations of 13 atoms at and around the reacting bonds, with all the others held. DFT's are from central differences of 0.03 Å, which soften the turning of an X–H, so that a free H₂'s or HF's reads up to about 200i cm⁻¹. "}, "known_errors": ["Where 17 saddles from the same search were set against experiments, mostly for small molecules on silicon and metals, r²SCAN+rVV10's energy from the gas was off by 0.38 eV on average (70% of their mean size), and too low in 16. Against seven measured activation energies of eliminations from silanes, halodisilanes and germanes in the gas, r²SCAN+rVV10 with zero-point terms was off by 0.18 eV on average (8%), and missed our mark on the changes between like reactions (0.28 eV off, or about 100% of their mean size). On those molecules ωB97M-V (7%) and CCSD(T) (5%) met our marks. The highest step of one atom's removal didn't predict the measured activation energies of eight whole etches of Si and SiO₂, and missed our mark. Three of those, all by halogens or their atoms, had a stage for which no path to a stable product was found, and the other five were off by 0.8 eV on average (about 80%). These checks, and any counts of repeated searches, are from calculations in our DFT code, another code. The quickest 26 of 28 steps that were searched afresh in both codes had the same sort of outcome, though in one a search found only a part of the path. Their r²SCAN+rVV10 barriers and other energies differed by a mean 0.018 eV (under 2%), and by at most 0.05 eV but for two reaction energies (0.13 and 0.28 eV), whose searches probably found different products. The other 2 weren't compared.", "In a random 44 steps with a whole barrier, a harder search from another seed moved that by a mean 0.04 eV (3%), and lowered no highest saddle by over 0.05 eV, but in two it found only a barrier 0.3 or 0.5 eV (5 or 48%) higher. Of eight with a partial or stray path, it lowered one by 1.05 eV (75% of those barriers' mean). Of 11 with no barrier, it gave a saddle in one. ", "Energies are electronic ones, extrapolated to no smearing, with no zero-point, thermal or entropy terms and no spin–orbit coupling. They hold for this slab and coverage, and the slab's size wasn't varied for this case."], "reacting_bonds": {"mechanism_searched": "The reacting Si atom gains OH, and the Si atom from which it parts gains H.", "where_the_product's_search_began": "directly", "bonds_to_form": ["Si49–O89", "Si52–H90"], "bonds_to_break": ["O89–H90", "Si49–Si52"]}, "outcome": "No path for this step was found, so the barrier is unknown. The search ended thus: “It reacted in another way first.” The product is the lowest that a separate search with the potential found, relaxed by DFT.", "values": [{"quantity": "barrier", "definition": "No path was found.", "eV": null}, {"quantity": "adsorption energy", "definition": "The energy of the adsorbed complex less that of the reactants apart. It's negative where the gas binds, before it reacts. Only places near the reacting sites were searched.", "eV": {"r²SCAN+rVV10": -0.55, "HSE06-D3(BJ)": -0.52, "rev-vdW-DF2": -0.52, "RPBE": -0.22}, "agreement": "The slab's 3 methods with dispersion agree on the sign, and span 0.03 eV, or 5% of r²SCAN+rVV10's value. RPBE, without dispersion, has the same sign as r²SCAN+rVV10.", "zero_point_term_to_add_eV": {"r²SCAN+rVV10": 0.09}}, {"quantity": "reaction energy", "definition": "The energy of the surface after the step less that of the reactants apart. It's negative where the step releases energy.", "eV": {"r²SCAN+rVV10": -1.05, "HSE06-D3(BJ)": -0.9, "rev-vdW-DF2": -0.9, "RPBE": -0.25}, "agreement": "The slab's 3 methods with dispersion agree on the sign, and span 0.15 eV, or 14% of r²SCAN+rVV10's value. RPBE, without dispersion, has the same sign as r²SCAN+rVV10.", "zero_point_term_to_add_eV": {"r²SCAN+rVV10": 0.03}}], "states": {"about": "All of these are r²SCAN+rVV10's, unless a key names another method. An atom's number is its place in the cell, and a bonded neighbour is any atom within about 1.3 times the sum of the covalent radii, which at a saddle can be a mere contact. Energies count from the surface before the step, with any arriving gas far away. Stiff vibrations are the harmonic ones above 1300 cm⁻¹, of the atoms around the reacting bonds alone. A slab's gap and edges are those of the whole thin slab at its k-points, surface states and underside included, so they aren't the material's own. Those points omit Γ, so they can overstate even the slab's gap, and serve only to compare states. Where a molecule has no bound empty level, its LUMO is a state of its box. The dipole is the whole cell's, and is positive where its positive end is on top. Bader's charges are left out where their basins were doubtful, and on a slab with covalent bonds between like atoms, where their signs can mislead. Hirshfeld's are on another scale, and are usually several times smaller. ", "in_order": [{"state": "the surface before the step", "is": "a minimum", "lengths_Å": {"Si49–Si52": 2.42}, "stiff_vibrations_per_cm": [1567, 2124, 3480, 3566], "bonded_neighbours_Å": {"Si49": "N73 1.74, Si41 2.36, Si48 2.37, Si52 2.42", "Si52": "H80 1.50, Si43 2.35, Si44 2.36, Si49 2.42"}, "hirshfeld_charges_e": {"Si49": 0.15, "Si52": 0.06}, "gap_eV": {"r²SCAN+rVV10": 1.52, "HSE06-D3(BJ)": 1.96}, "band_edges_from_the_vacuum_eV": {"r²SCAN+rVV10": {"highest_filled": -4.54, "lowest_empty": -3.02}, "HSE06-D3(BJ)": {"highest_filled": -4.84, "lowest_empty": -2.87}}, "dipole_e_Å": 0.43}, {"state": "the arriving gas", "is": "a molecule of H₂O", "lengths_Å": {"O89–H90": 0.96}, "stiff_vibrations_per_cm": [1629, 3778, 3882], "bonded_neighbours_Å": {"O89": "H90 0.96, H91 0.96", "H90": "O89 0.96"}, "hirshfeld_charges_e": {"O89": -0.31, "H90": 0.15}, "homo_lumo_gap_eV": {"r²SCAN+rVV10": 7.19, "HSE06-D3(BJ)": 7.95}}, {"state": "the adsorbed complex", "is": "a minimum off the path, the lowest that was found with the gas whole, which may lie at another site", "energy_eV": -0.55, "lengths_Å": {"O89–H90": 0.96, "H91–N86": 1.84, "O89–H75": 1.98}, "stiff_vibrations_per_cm": [1560, 1656, 2125, 3272, 3390, 3554, 3835], "bonded_neighbours_Å": {"H75": "N73 1.02", "N86": "H88 1.02, H87 1.02, Si56 1.77", "O89": "H90 0.96, H91 0.99", "H90": "O89 0.96", "H91": "O89 0.99"}, "hirshfeld_charges_e": {"H75": 0.08, "N86": -0.26, "O89": -0.29, "H90": 0.14, "H91": 0.09}, "gap_eV": {"r²SCAN+rVV10": 1.52, "HSE06-D3(BJ)": 1.97}, "dipole_e_Å": 0.25}, {"state": "the surface after the step", "is": "a minimum", "energy_eV": -1.05, "lengths_Å": {"Si49–O89": 1.66, "Si52–H90": 1.48, "O89–H90": 2.5, "Si49–Si52": 4.18}, "stiff_vibrations_per_cm": [1555, 2134, 2197, 3496, 3580, 3762], "bonded_neighbours_Å": {"Si49": "O89 1.66, N73 1.73, Si48 2.35, Si41 2.35", "Si52": "H90 1.48, H80 1.50, Si44 2.35, Si43 2.35", "O89": "H91 0.96, Si49 1.66", "H90": "Si52 1.48"}, "hirshfeld_charges_e": {"Si49": 0.27, "Si52": 0.12, "O89": -0.28, "H90": -0.08}, "gap_eV": {"r²SCAN+rVV10": 1.57, "HSE06-D3(BJ)": 2.02}, "band_edges_from_the_vacuum_eV": {"r²SCAN+rVV10": {"highest_filled": -4.45, "lowest_empty": -2.88}, "HSE06-D3(BJ)": {"highest_filled": -4.77, "lowest_empty": -2.75}}, "dipole_e_Å": 0.49}]}, "structures": {"about": "Positions in Å of the reacting groups and the atoms that hold them, with the vacuum along +z. The minima and saddles are r²SCAN+rVV10's. The slab is periodic in its plane, so two bonded atoms may be printed a cell apart.", "the surface before the step": "Si41 4.17 6.73 13.72; Si43 4.01 1.43 13.72; Si44 6.73 4.14 13.72; Si48 1.45 4.01 13.72; Si49 3.24 4.95 14.96; Si52 4.93 3.22 14.93; N73 2.94 5.45 16.61; H80 5.31 2.85 16.33", "the surface after the step": "Si41 4.13 6.78 13.75; Si43 4.03 1.38 13.73; Si44 6.76 4.12 13.74; Si48 1.40 4.02 13.70; Si49 2.72 5.42 15.05; Si52 5.68 2.46 15.00; N73 1.58 6.18 16.11; H80 6.73 1.40 15.06; O89 3.81 4.63 16.03; H90 5.38 2.73 16.43; H91 3.40 4.05 16.68"}, "run_times": ["search for the step's paths with the learned potential PET-MAD and D3(BJ), 2 runs (91 atoms): 5,508 to 7,581 s each on 16 vCPUs (AMD EPYC).", "starts for a second search with the learned potential PET-MAD and D3(BJ), 2 runs (91 atoms): 243 to 279 s each on 8 vCPUs (AMD EPYC).", "searches for saddles and their ends with a learned potential, and not DFT, 2 runs (91 atoms): 31 to 97 s each on one shared H100.", "r²SCAN+rVV10 relaxation in VASP, with the learned potential PET-MAD choosing the steps, 10 runs (88 to 91 atoms): 397 to 745 s each on 32 vCPUs (AMD EPYC, Intel Xeon).", "r²SCAN+rVV10 single point in VASP, after a rough start in RPBE, 10 runs (88 to 91 atoms): 259 to 914 s each on 32 vCPUs (AMD EPYC, Intel Xeon).", "r²SCAN+rVV10 relaxation of a molecule in VASP, with the learned potential PET-MAD choosing the steps (3 atoms): 79 s on 8 vCPUs (AMD EPYC).", "r²SCAN+rVV10 single point of a molecule in VASP, after a rough start in RPBE (3 atoms): 91 s on 8 vCPUs (AMD EPYC).", "r²SCAN+rVV10 search for saddles and their ends in VASP, with the learned potential PET-MAD choosing the steps, 2 runs (91 atoms): 9,329 to 18,555 s each on 32 vCPUs (AMD EPYC, Intel Xeon).", "search for the lowest product with the learned potential PET-MAD and D3(BJ) (91 atoms): 239 s on 16 vCPUs (Intel Xeon).", "rev-vdW-DF2 single point of a molecule in VASP, after a rough start in RPBE (3 atoms): 38 s on 8 vCPUs (Intel Xeon).", "RPBE single point of a molecule in VASP, after a rough start in RPBE (3 atoms): 19 s on 8 vCPUs (Intel Xeon).", "HSE06-D3(BJ) single point of a molecule in VASP, after a rough start in RPBE (3 atoms): 25 s on 8 vCPUs (Intel Xeon).", "rev-vdW-DF2 single point in VASP, after a rough start in RPBE, 4 runs (88 to 91 atoms): 202 to 454 s each on 16 vCPUs (AMD EPYC, Intel Xeon).", "RPBE single point in VASP, after a rough start in RPBE, 4 runs (88 to 91 atoms): 129 to 235 s each on 16 vCPUs (AMD EPYC, Intel Xeon).", "HSE06-D3(BJ) single point in VASP, after a rough start in RPBE, 4 runs (88 to 91 atoms): 647 to 1,146 s each on 32 vCPUs (AMD EPYC, Intel Xeon).", "r²SCAN+rVV10 force constants by finite differences in VASP, 4 runs (88 to 91 atoms): 4,188 to 7,963 s each on 32 vCPUs (AMD EPYC).", "r²SCAN+rVV10 force constants by finite differences in VASP (3 atoms): 425 s on 8 vCPUs (Intel Xeon).", "single points on a second search's paths with the learned potential PET-MAD and D3(BJ) (91 atoms): 64 s on 4 vCPUs (AMD EPYC)."]}